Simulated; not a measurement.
{"material": "amorphous Hf₀.₇Al₀.₃O₁.₅₉N₀.₁₈ on SiGe", "family": "amorphous insulators on silicon, germanium and other cubic channels", "design": {"channel": "SiGe", "host": "Hf", "guest": "Al", "share": 0.3, "nitrogen": 0.1}, "what": "one cell of amorphous Hf₀.₇Al₀.₃O₁.₅₉N₀.₁₈", "formula": "Al12Hf28N8O62", "method": "Quenched from the melt with the learned potential PET-MAD, which also gave the vibrations, and relaxed with its cell in r²SCAN (our DFT code). The gap with vibrations is from one snapshot, so its difference from the gap at rest is noisy. A gap is at Γ. It passes over one filled level for every 20 anions, and up to as many empty ones that are spread over fewer than ten atoms. The optical permittivity is from r²SCAN in VASP.", "check_against_measurements": {"summary": "This method failed its check, against internal photoemission from one group on 12 channels and photoemission from seven groups on silicon. Between channels, a change in the insulator's conduction edge over the channel's valence edge was 0.68 eV off (root mean square), where 0.5 was allowed and predicting no change gives 0.70. A change of insulator was 0.69 eV off for electrons, against 0.64, and 0.87 for holes, against 0.92. Without silica, both were about twice as far off as predicting no change. Against internal photoemission, the conduction edges of insulators other than silica lay 0.5 eV too low on silicon, on average, and 0.5 eV too high on germanium. Barriers for holes were 0.7 eV too high on average, and Al₂O₃'s and HfO₂'s on silicon 0.9 to 2.3 eV too high. Nine of the alloy channels weren't compared, SiGe among them. The channel's gap, which the barrier for electrons subtracts, is unchecked, as are the density, the permittivity and the bonds.", "properties": {}}, "caveats": ["By our own rule, a cell is partly crystallised if its cations' strongest Bragg peak is over half a perfect crystal's. Glassy ones have 0.15 to 0.4 of it, and some lie between.", "The hybrid's gaps of these glasses can miss those of real films by about 2 eV either way. Silica's is 9.9 eV against a measured 8.9 (Afanas'ev and Stesmans, 2000)."], "quench_ps": 13.8, "partly_crystallised": false, "density_g_cm3": 7.642, "optical_permittivity_zz": 3.995, "gap_ev": {"r2scan": 3.752, "hse06": 4.649, "dielectric_dependent_pbe0": 5.402, "dielectric_dependent_pbe0_with_vibrations": 5.475}, "cations": {"Al": {"anions_around": 4.583, "median_bond_angstrom": 1.824}, "Hf": {"anions_around": 6.357, "median_bond_angstrom": 2.119}}, "largest_force_left_ev_angstrom": 0.047, "structure_from_learned_potential": {"lattice_angstrom": [[11.25, 0.0, 0.0], [0.0, 11.25, 0.0], [0.0, 0.0, 11.25]], "sites_fractional": [["Al", 0.9752, 0.2978, 0.8079], ["O", 0.7488, 0.1197, 0.0163], ["O", 0.6611, 0.3258, 0.9281], ["Hf", 0.9763, 0.8383, 0.1841], ["O", 0.3834, 0.626, 0.0353], ["Hf", 0.8096, 0.0255, 0.6958], ["O", 0.9361, 0.132, 0.8076], ["O", 0.2207, 0.8757, 0.4282], ["Hf", 0.5413, 0.7813, 0.705], ["O", 0.9861, 0.4072, 0.9228], ["O", 0.3475, 0.4882, 0.2765], ["O", 0.356, 0.6633, 0.4692], ["O", 0.1596, 0.7936, 0.1539], ["Hf", 0.287, 0.6007, 0.8864], ["O", 0.9909, 0.9502, 0.6223], ["Hf", 0.711, 0.6435, 0.248], ["O", 0.6823, 0.9114, 0.6334], ["Hf", 0.6249, 0.9905, 0.9108], ["O", 0.523, 0.1189, 0.995], ["O", 0.6592, 0.8007, 0.2768], ["Hf", 0.066, 0.8369, 0.4976], ["O", 0.7377, 0.3441, 0.4551], ["O", 0.2531, 0.2966, 0.9938], ["Hf", 0.6851, 0.5115, 0.5039], ["O", 0.9789, 0.4183, 0.2019], ["Hf", 0.318, 0.312, 0.2575], ["N", 0.9485, 0.707, 0.7717], ["Al", 0.0867, 0.8046, 0.7827], ["O", 0.994, 0.6732, 0.4899], ["Hf", 0.4613, 0.2663, 0.5529], ["O", 0.8252, 0.3176, 0.7419], ["N", 0.1572, 0.5375, 0.0485], ["Hf", 0.6863, 0.4971, 0.9876], ["Hf", 0.9804, 0.5493, 0.3409], ["Hf", 0.6261, 0.2403, 0.092], ["O", 0.3729, 0.8623, 0.0041], ["Al", 0.0102, 0.2965, 0.301], ["Al", 0.3709, 0.1706, 0.008], ["O", 0.8003, 0.559, 0.3801], ["O", 0.0748, 0.1655, 0.5457], ["O", 0.4623, 0.0976, 0.6142], ["O", 0.8346, 0.5842, 0.9551], ["Al", 0.6823, 0.2715, 0.7842], ["N", 0.8104, 0.941, 0.8695], ["O", 0.6034, 0.9085, 0.073], ["Hf", 0.0229, 0.6031, 0.9347], ["Al", 0.2756, 0.6509, 0.607], ["O", 0.4841, 0.4523, 0.5184], ["O", 0.1315, 0.2373, 0.7944], ["O", 0.5816, 0.5414, 0.8569], ["Al", 0.4334, 0.5465, 0.3987], ["Al", 0.2787, 0.2968, 0.8225], ["O", 0.1362, 0.6158, 0.3076], ["Hf", 0.9061, 0.0498, 0.9833], ["O", 0.4724, 0.8559, 0.551], ["N", 0.1505, 0.2494, 0.2215], ["Hf", 0.5807, 0.0021, 0.504], ["O", 0.0147, 0.1952, 0.0305], ["N", 0.0214, 0.3897, 0.4361], ["O", 0.0861, 0.9502, 0.8552], ["O", 0.3959, 0.742, 0.239], ["Hf", 0.4897, 0.5013, 0.722], ["Hf", 0.2474, 0.6308, 0.1761], ["O", 0.5819, 0.1819, 0.4526], ["O", 0.4969, 0.9643, 0.3455], ["O", 0.6098, 0.6244, 0.6302], ["O", 0.5806, 0.5818, 0.3609], ["O", 0.4879, 0.9402, 0.7967], ["Hf", 0.093, 0.3657, 0.059], ["Al", 0.1298, 0.1247, 0.1149], ["N", 0.1688, 0.7395, 0.9058], ["O", 0.6802, 0.1613, 0.2412], ["O", 0.1538, 0.7509, 0.6435], ["O", 0.9858, 0.941, 0.3753], ["O", 0.7284, 0.0096, 0.3975], ["Hf", 0.102, 0.0764, 0.7167], ["O", 0.574, 0.3348, 0.6869], ["Al", 0.3894, 0.0481, 0.7422], ["Al", 0.9539, 0.0813, 0.4575], ["O", 0.9471, 0.7732, 0.0162], ["Hf", 0.8818, 0.3221, 0.5627], ["N", 0.8291, 0.1412, 0.5538], ["Hf", 0.0112, 0.5743, 0.648], ["O", 0.3626, 0.1642, 0.8455], ["O", 0.3096, 0.2999, 0.6564], ["O", 0.4379, 0.2504, 0.1458], ["O", 0.3552, 0.4375, 0.8302], ["Hf", 0.1646, 0.3403, 0.5517], ["O", 0.6731, 0.1162, 0.7743], ["O", 0.0249, 0.381, 0.6699], ["Hf", 0.4903, 0.766, 0.0879], ["O", 0.0554, 0.9862, 0.097], ["O", 0.8951, 0.6877, 0.234], ["O", 0.9087, 0.1844, 0.3411], ["N", 0.3853, 0.661, 0.7302], ["Hf", 0.3838, 0.8339, 0.3954], ["O", 0.2522, 0.0006, 0.6925], ["O", 0.2634, 0.0669, 0.0601], ["Al", 0.736, 0.1828, 0.3957], ["O", 0.6371, 0.7825, 0.8586], ["O", 0.8411, 0.9499, 0.1516], ["Hf", 0.8159, 0.7615, 0.8861], ["O", 0.3176, 0.2839, 0.4305], ["O", 0.8423, 0.5068, 0.6004], ["O", 0.1257, 0.5464, 0.7956], ["Hf", 0.2015, 0.8898, 0.0049], ["O", 0.19, 0.5203, 0.5748], ["O", 0.6707, 0.4095, 0.1414], ["Hf", 0.682, 0.9731, 0.2284], ["O", 0.6306, 0.6435, 0.0868]]}, "structure_after_r2scan": {"lattice_angstrom": [[11.019, 0.052, 0.182], [0.052, 11.109, -0.467], [0.182, -0.467, 11.428]], "sites_fractional": [["Al", 0.9752, 0.302, 0.8092], ["O", 0.7532, 0.1185, 0.0132], ["O", 0.6471, 0.3182, 0.9251], ["Hf", 0.9751, 0.831, 0.1774], ["O", 0.3681, 0.6083, 0.0614], ["Hf", 0.8171, 0.0178, 0.7004], ["O", 0.9378, 0.1294, 0.8098], ["O", 0.2278, 0.907, 0.4327], ["Hf", 0.5456, 0.7915, 0.6969], ["O", 0.9739, 0.4001, 0.9389], ["O", 0.3237, 0.4954, 0.2955], ["O", 0.3542, 0.6749, 0.4773], ["O", 0.1649, 0.7954, 0.1368], ["Hf", 0.3189, 0.6188, 0.8923], ["O", 0.981, 0.9619, 0.5879], ["Hf", 0.7055, 0.6089, 0.2251], ["O", 0.6941, 0.9006, 0.6274], ["Hf", 0.6242, 0.9872, 0.9121], ["O", 0.5217, 0.1265, 0.9963], ["O", 0.6411, 0.7785, 0.2336], ["Hf", 0.076, 0.8223, 0.4717], ["O", 0.7458, 0.336, 0.4453], ["O", 0.2533, 0.3125, 0.019], ["Hf", 0.6871, 0.5073, 0.4858], ["O", 0.9588, 0.3903, 0.2201], ["Hf", 0.3096, 0.3141, 0.2672], ["N", 0.9499, 0.6886, 0.7632], ["Al", 0.0811, 0.7932, 0.7769], ["O", 0.9672, 0.6706, 0.4859], ["Hf", 0.4579, 0.2695, 0.5508], ["O", 0.8237, 0.3126, 0.7456], ["N", 0.0971, 0.549, 0.114], ["Hf", 0.6996, 0.4873, 0.9669], ["Hf", 0.9816, 0.5573, 0.3194], ["Hf", 0.6312, 0.2423, 0.0923], ["O", 0.3724, 0.8103, 0.9787], ["Al", 0.0096, 0.2882, 0.3207], ["Al", 0.37, 0.1882, 0.0061], ["O", 0.8012, 0.5516, 0.362], ["O", 0.0582, 0.1953, 0.5752], ["O", 0.4781, 0.1122, 0.6229], ["O", 0.8444, 0.5874, 0.9635], ["Al", 0.6757, 0.2633, 0.7775], ["N", 0.8149, 0.9289, 0.8624], ["O", 0.579, 0.9168, 0.0733], ["Hf", 0.0351, 0.5914, 0.948], ["Al", 0.2767, 0.6628, 0.6169], ["O", 0.4894, 0.4537, 0.5127], ["O", 0.1353, 0.246, 0.7994], ["O", 0.6446, 0.5503, 0.8222], ["Al", 0.4289, 0.5485, 0.4051], ["Al", 0.277, 0.3393, 0.8366], ["O", 0.1217, 0.6866, 0.3328], ["Hf", 0.9124, 0.0354, 0.9807], ["O", 0.4796, 0.8731, 0.5573], ["N", 0.1481, 0.2389, 0.2292], ["Hf", 0.6018, 0.0107, 0.5155], ["O", 0.0181, 0.1862, 0.0313], ["N", 0.0307, 0.4042, 0.4445], ["O", 0.0878, 0.9448, 0.845], ["O", 0.3878, 0.7551, 0.2466], ["Hf", 0.5156, 0.507, 0.7161], ["Hf", 0.2387, 0.6377, 0.1919], ["O", 0.5776, 0.1789, 0.4427], ["O", 0.5177, 0.9599, 0.3559], ["O", 0.6181, 0.6347, 0.6125], ["O", 0.5744, 0.5738, 0.3477], ["O", 0.4826, 0.9536, 0.7993], ["Hf", 0.0776, 0.3607, 0.0736], ["Al", 0.1338, 0.1192, 0.1107], ["N", 0.1645, 0.7221, 0.8884], ["O", 0.6794, 0.1558, 0.234], ["O", 0.1543, 0.7729, 0.6331], ["O", 0.9783, 0.9133, 0.3562], ["O", 0.7489, 0.0005, 0.3838], ["Hf", 0.1027, 0.0831, 0.7105], ["O", 0.5841, 0.3336, 0.6749], ["Al", 0.3982, 0.0728, 0.7492], ["Al", 0.8993, 0.0349, 0.447], ["O", 0.9506, 0.7757, 0.0023], ["Hf", 0.8818, 0.3031, 0.566], ["N", 0.7946, 0.1285, 0.5624], ["Hf", 0.9872, 0.5696, 0.6199], ["O", 0.3706, 0.2004, 0.8494], ["O", 0.315, 0.3314, 0.6667], ["O", 0.4417, 0.2626, 0.1561], ["O", 0.4081, 0.4541, 0.8464], ["Hf", 0.1639, 0.3487, 0.5668], ["O", 0.6711, 0.1076, 0.7822], ["O", 0.0168, 0.3991, 0.6858], ["Hf", 0.4922, 0.7569, 0.0984], ["O", 0.0583, 0.9805, 0.0941], ["O", 0.8841, 0.6794, 0.2187], ["O", 0.9097, 0.1749, 0.3681], ["N", 0.3965, 0.6651, 0.7274], ["Hf", 0.389, 0.8445, 0.408], ["O", 0.2637, 0.0252, 0.6903], ["O", 0.27, 0.0645, 0.0383], ["Al", 0.7306, 0.1854, 0.3822], ["O", 0.6313, 0.7919, 0.853], ["O", 0.8356, 0.9421, 0.1444], ["Hf", 0.8124, 0.7453, 0.8776], ["O", 0.3121, 0.2843, 0.4365], ["O", 0.826, 0.491, 0.5953], ["O", 0.185, 0.4876, 0.873], ["Hf", 0.2049, 0.8812, 0.9906], ["O", 0.1813, 0.5359, 0.5989], ["O", 0.6907, 0.4247, 0.136], ["Hf", 0.6701, 0.9601, 0.224], ["O", 0.6143, 0.624, 0.063]]}, "run_times": ["r²SCAN and HSE06 on the channel's crystal in our DFT code (8 atoms): 40 s on 16 vCPUs (AMD EPYC).", "melt, quench and vibrations of the glass with PET-MAD, 6 runs (110 atoms): 923 to 3,833 s each on 4 vCPUs (AMD EPYC, Intel Xeon).", "r²SCAN relaxation of the glass in our DFT code, 6 runs (110 atoms): 188 to 719 s each on 16 vCPUs (AMD EPYC, Intel Xeon).", "levels of the glass in our DFT code, once with HSE06 and twice with dielectric-dependent PBE0, 6 runs (110 atoms): 466 to 1,047 s each on 16 vCPUs (AMD EPYC, Intel Xeon).", "melt and quench of the insulator on the channel with PET-MAD, 10 runs (225 atoms): 589 to 947 s each on 16 vCPUs (AMD EPYC, Intel Xeon).", "r²SCAN relaxation of the stack in our DFT code, 10 runs (225 atoms): 193 to 536 s each on 16 vCPUs (AMD EPYC, Intel Xeon)."]}